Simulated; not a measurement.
{"formula": "La6PtP2Se3", "space_group": "C2/m", "property": "Bader charges", "method": {"name": "r²SCAN+rVV10, with Bader's analysis of the density", "program": "our DFT code", "known_error": "In our tests on over 100 crystals, our DFT code's and VASP's mean charges of an element differed by 0.01 e in the median, and by about 0.3 e at most, in perchlorates, where our DFT code's match a calculation with all the electrons."}, "notes": ["A Bader charge is not an oxidation state: in a salt it's usually smaller, and in an alloy it also counts how the atoms share the space.", "Our own script averages the atoms' charges, and gives any maximum of the density on a bond between two like atoms of a non-metal or metalloid to those atoms.", "Electrons between the atoms, as in an electride, count as an atom's unless the density has a maximum there.", "The values leave out spin–orbit coupling."], "caution": "The crystal's structure or ground state is in some doubt; see the notes after the results.", "values": {"mean_charges_e": {"La": 1.62, "Pt": -1.82, "P": -1.84, "Se": -1.41}, "mean_basin_volumes_Å3": {"La": 22.7, "Pt": 34.6, "P": 32.0, "Se": 33.5}}, "structure": {"cell": {"a": 18.811, "b": 4.237, "c": 8.666, "beta": 103.7}, "sites": [["La", "4i", 0.166, 0, 0.0939], ["La", "4i", 0.1702, 0, 0.5742], ["La", "4i", 0.4965, 0, 0.7593], ["Pt", "2a", 0, 0, 0], ["P", "4i", 0.3329, 0, 0.6655], ["Se", "2c", 0, 0, 0.5], ["Se", "4i", 0.3327, 0, 0.1676]], "relaxed_in": "r²SCAN+rVV10", "starting_structure": "a calculated one from the Alexandria database"}, "ground_state": {"method": "r²SCAN+rVV10", "program": "our DFT code", "energy_above_hull_meV_per_atom": 42, "magnetic_order": "ferromagnetic", "kind_of_order_is_decided_in_this_method": false}, "notes_on_the_results": {"notes": ["The remaining notes are on the crystal's structure and ground state.", "The magnetic order is undecided, since a rougher run with opposed spins, which are slight within the atomic spheres, ended near or below parallel spins and wasn't followed up. DFT often gives a metal weak moments that the real one lacks, so this one's may not be real."]}, "run_times": {"this_property": ["Our DFT code, r²SCAN+rVV10 single point with Bader charges (12 atoms, 288 k-points, spin-polarised): 68 s on 16 vCPUs (AMD EPYC)."]}}